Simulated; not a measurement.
{"material": "amorphous Hf₆₁La₃₉ oxynitride with 39% N", "nominal_atomic_percent": {"Hf": 24.3, "La": 15.54, "N": 23.46, "O": 36.7}, "how_its_cells_were_made": "The learned potential PET-MAD-S 1.6 cooled 6 melts of about 100 atoms (starting temperature 4400 to 4500 K) at 98 to 99 K/ps, with its pressure corrected to DFT's, to 45% of their starting temperature, and then to 300 K in a few ps. VASP, in r²SCAN+rVV10 without spin, then relaxed each glass's atoms and volume at 0 K. Springs kept the hot anions from pairing. So fast a quench leaves more disorder than a real glass has, and the composition may really crystallise or unmix.", "cell": "Number 1 of 6. One cell's values scatter about the glass's.", "atoms_in_the_cell": {"Hf": 24, "La": 15, "N": 23, "O": 36}, "structure": {"method": "A learned potential's quench, last relaxed in r²SCAN+rVV10 by our DFT code.", "cubic_cell_side_angstrom": 11.407, "positions_angstrom": {"Hf": [[0.84, 3.97, 1.62], [4.18, 10.37, 4.7], [11.3, 6.52, 6.83], [5.58, 7.76, 1.36], [8.05, 7.35, 10.79], [2.84, 3.73, 10.48], [10.02, 6.66, 1.94], [9.71, 4.08, 4.19], [5.5, 0.2, 1.08], [7.24, 10.26, 4.82], [9.36, 0.05, 10.27], [0.73, 9.75, 8.28], [2.09, 8.63, 5.79], [5.77, 5.94, 9.26], [6.82, 1.74, 3.75], [8.77, 9.15, 8.1], [6.13, 3.81, 6.7], [3.19, 2.08, 2.49], [3.03, 5.87, 7.46], [10.44, 1.43, 2.29], [5.2, 8.65, 7.45], [3.73, 2.72, 5.59], [6.55, 10.12, 10.02], [8.59, 5.53, 7.6]], "La": [[1.43, 0.3, 0.03], [3.77, 0.53, 8.33], [0.57, 3.17, 7.93], [1.03, 0.82, 4.96], [8.86, 1.19, 7.0], [6.94, 6.83, 4.58], [10.36, 9.17, 4.76], [3.49, 8.61, 10.35], [1.99, 5.56, 4.22], [8.55, 9.93, 1.62], [6.71, 2.2, 9.72], [5.59, 4.4, 1.19], [1.55, 8.4, 2.06], [0.49, 6.55, 10.33], [9.51, 3.97, 10.75]], "N": [[4.83, 9.93, 8.94], [6.95, 8.33, 8.68], [3.52, 10.02, 6.55], [8.59, 9.32, 10.52], [10.37, 10.43, 8.79], [3.04, 3.65, 1.1], [6.72, 5.8, 6.82], [1.19, 7.74, 7.96], [9.48, 7.48, 7.19], [5.64, 9.64, 0.47], [2.76, 3.38, 4.05], [0.63, 6.07, 1.88], [10.42, 0.26, 0.63], [6.64, 11.16, 2.99], [4.3, 7.14, 8.52], [9.78, 6.36, 11.36], [0.48, 7.38, 5.07], [1.08, 1.74, 2.24], [4.14, 4.34, 6.88], [8.74, 2.34, 3.63], [2.52, 9.53, 3.99], [5.79, 9.02, 5.32], [5.92, 6.7, 11.12]], "O": [[7.0, 0.79, 5.52], [5.4, 2.15, 2.17], [5.44, 2.11, 7.67], [7.82, 7.7, 1.4], [5.09, 0.84, 10.55], [1.3, 5.0, 6.56], [0.72, 4.08, 11.01], [10.63, 5.16, 8.59], [3.46, 0.26, 1.4], [4.87, 4.24, 10.08], [5.81, 3.21, 4.85], [7.9, 3.44, 7.72], [0.63, 10.18, 6.31], [7.49, 0.29, 0.03], [8.23, 8.78, 3.91], [2.24, 5.2, 9.26], [2.2, 2.04, 9.74], [9.61, 1.91, 9.42], [5.67, 6.27, 2.78], [10.55, 11.36, 3.72], [7.66, 11.4, 8.8], [9.76, 4.87, 6.02], [3.86, 0.95, 4.4], [7.36, 3.54, 0.11], [10.51, 8.53, 2.33], [3.28, 7.01, 5.76], [3.59, 7.69, 1.19], [7.85, 5.64, 9.5], [2.31, 1.83, 6.72], [0.16, 4.04, 3.76], [1.26, 8.78, 11.21], [8.69, 10.2, 6.32], [10.93, 1.92, 6.34], [8.9, 5.68, 3.34], [2.07, 10.64, 9.41], [10.29, 3.39, 1.51]]}}, "density": {"method": "The volume that VASP's r²SCAN+rVV10 gave after the learned potential's quench.", "known_error": "It was 4% from the measured density (root mean square) in 45 oxide glasses and dense films.", "g_per_cm3": 8.13}, "thermal_conductivity": {"method": "Calculated by the harmonic theory of Allen and Feldman, in r²SCAN+rVV10 without spin, by our plane-wave PAW DFT code. That relaxed the cell's atoms again at its volume, to 0.003 eV/Å, and found its force constants by perturbation theory, at 500 eV and Γ. They were interpolated to 4×4×4 wavevectors, with the long-ranged forces of the Born charges. A mode's diffusivity sums its couplings to the others by the heat flux, and we gave that sum's delta function a Gaussian's standard deviation of 0.95 meV, which is four spacings of the lower half of the modes. The modes have Bose–Einstein statistics, and the structure is frozen at every temperature. Anharmonicity, the long free paths of sound waves, any electrons' heat and a film's interfaces are left out.", "known_error": "It usually reads low, and it failed its check on films. For about 55 bulk oxide glasses at room temperature, it gave a median 0.8 of the measured value, and 0.65 to 1.1 for eight in ten. About a quarter of those were measured as diffusivities, which we multiplied by our own heat capacities. For 19 oxide and nitride films the median was 0.8 too, but that range was 0.5 to 1.6, and it predicted the changes between one laboratory's films no better than assuming none. In–Zn and In–Ga–Zn oxides read 0.45 to 0.75, and no oxide of Hf or Zr could be checked. Other temperatures are nearly unchecked, and the cold values can be much lower still, as Si₃N₄'s was at 100 K.", "cautions": ["Some of these results are doubtful; see the notes after them."], "at_300_k_w_per_m_k": 0.738, "along_x_y_and_z_at_300_k_w_per_m_k": [0.772, 0.714, 0.729], "by_temperature_w_per_m_k": {"100 K": 0.421, "150 K": 0.544, "200 K": 0.632, "250 K": 0.694, "300 K": 0.738, "400 K": 0.792, "500 K": 0.822, "600 K": 0.84}, "notes_on_the_results": {"cautions": ["In this cell, some interpolated modes away from Γ are imaginary, and are left out."]}}, "dielectric_response": {"method": "Perturbation theory in r²SCAN+rVV10 by our DFT code, on a shifted 2×2×2 mesh, with the ions' part from the harmonic modes at Γ. One soft mode can dominate that part in a cell.", "known_error": "These weren't themselves checked against measurements. In 356 oxide cells both constants were a median 2% above those of a method in VASP, whose static constant erred by about 25% against measured oxides. That one was 1.6 to 1.8 times too high for five of nine films with much La or Zr, and only 0.4 to 0.6 of the four highest measured constants, those of Nb₂O₅, SrTa₂O₆, LaLuO₃ and a bismuth borate.", "electronic_dielectric_constant": 5.28, "static_dielectric_constant": 24.5, "mean_born_charges_e": {"Hf": 4.45, "La": 4.24, "N": -3.19, "O": -2.69}}, "run_times": ["r²SCAN+rVV10 relaxation, perturbation theory with a field and Allen–Feldman sums in our DFT code (98 atoms): 913 s on 16 vCPUs (AMD EPYC)."]}